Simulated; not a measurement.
{"formula": "MgTi2In4", "space_group": "I4/mmm", "property": "Bader charges", "method": {"name": "r²SCAN, with Bader's analysis of the density", "program": "our DFT code", "known_error": "In our tests on over 100 crystals, our DFT code's and VASP's mean charges of an element differed by 0.01 e in the median, and by about 0.3 e at most, in perchlorates, where our DFT code's match a calculation with all the electrons."}, "notes": ["A Bader charge is not an oxidation state: in a salt it's usually smaller, and in an alloy it also counts how the atoms share the space.", "Our own script averages the atoms' charges, and gives any maximum of the density on a bond between two like atoms of a non-metal or metalloid to those atoms.", "Electrons between the atoms, as in an electride, count as an atom's unless the density has a maximum there.", "The remaining notes are on the crystal's structure and ground state.", "r²SCAN can give a metal moments that are too large, or that the real one lacks, and can choose the wrong order."], "values": {"mean_charges_e": {"Mg": 1.5, "Ti": 1.03, "In": -0.89}, "mean_basin_volumes_Å3": {"Mg": 7.1, "Ti": 13.4, "In": 30.2}}, "structure": {"cell": {"a": 7.12, "c": 6.114}, "sites": [["Mg", "2a", 0, 0, 0], ["Ti", "4c", 0, 0.5, 0], ["In", "8f", 0.25, 0.25, 0.25]], "relaxed_in": "r²SCAN", "starting_structure": "a calculated one from the Alexandria database"}, "ground_state": {"method": "r²SCAN", "program": "our DFT code", "energy_above_hull_meV_per_atom": 83, "magnetic_order": "antiferromagnetic"}, "run_times": {"this_property": ["Our DFT code, r²SCAN single point with Bader charges (14 atoms, 288 k-points, spin-polarised): 43 s on 16 vCPUs (Intel Xeon)."]}}